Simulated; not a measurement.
{"formula": "Zr2CoCuZn", "space_group": "P2_1/m", "property": "plasma frequency and Fermi velocity", "method": {"name": "r²SCAN", "program": "The DFT code and BoltzTraP2 26.3.1", "known_error": "In our tests on 28 metals, its plasma frequencies missed the measured ones by 13% in the median and were mostly too high, most of all in the magnets Fe and FeSn, at 1.7 and 2.6 times the measured."}, "notes": ["BoltzTraP2 interpolated the bands from 2553 irreducible k-points. The sums over the Fermi surface are at 300 K, without spin–orbit coupling. The plasma frequency is Drude's, unscreened. All electrons are taken to have one mean free path λ, which isn't calculated. Correlations that make electrons heavier are left out.", "These are the figures of the magnetic order that is given, and can change much with that order.", "The remaining notes are on the crystal's structure and ground state.", "r²SCAN puts the magnetic metals Cr, Fe and Co too low in energy beside many of their compounds, so one that has been made can seem unstable, most of all where that element is among its competing phases.", "r²SCAN can give a metal moments that are too large, or that the real one lacks, and can choose the wrong order."], "values": {"plasma_frequency_eV": 2.23, "rms_fermi_velocity_1e5_m_per_s": 2.12, "resistivity_times_mean_free_path_1e-16_ohm_m2": 23.5, "lowest_plasma_frequency_eV": 1.86, "highest_plasma_frequency_eV": 2.39, "resistivity_times_mean_free_path_along_best_axis_1e-16_ohm_m2": 20.5, "resistivity_times_mean_free_path_along_worst_axis_1e-16_ohm_m2": 31.6}, "structure": {"cell": {"a": 5.951, "b": 4.097, "c": 7.05, "beta": 109.1}, "sites": [["Zr", "2e", 0.0242, 0.25, 0.2083], ["Zr", "2e", 0.6321, 0.25, 0.4033], ["Co", "2e", 0.1068, 0.25, 0.6062], ["Cu", "2e", 0.6735, 0.25, 0.814], ["Zn", "2e", 0.3492, 0.25, 0.9635]], "relaxed_in": "r²SCAN", "starting_structure": "a calculated one from the Alexandria database"}, "ground_state": {"method": "r²SCAN", "program": "dft", "energy_above_hull_meV_per_atom": 92, "magnetic_order": "antiferromagnetic"}, "notes_on_the_results": {"notes": ["The plasma frequency is 1.86 eV along [101] and 2.39 across that direction, with a root mean square of 2.23. On their own k-mesh, these sums have 0.69 states per eV and atom at the Fermi level.", "The resistivity times λ is 20.5 × 10⁻¹⁶ Ω m² at 15° from [10−1], 21.1 along b and 31.6 at 5° from [101], with a harmonic mean of 23.5."]}, "run_times": {"this_property": ["r²SCAN single point with band energies, 12 runs (10 atoms, 504 k-points, spin-polarised): from 55 s (bands at 143 k-points) to 85 s (bands at 320 k-points) on 16 vCPUs (AMD EPYC), summing to 14 min.", "BoltzTraP2, band interpolation and Boltzmann transport, 4 runs (10 atoms): from 6 s (16 bands, 143 irreducible k-points) to 44 s (18 bands, 2,553 irreducible k-points) on 4 vCPUs (AMD EPYC), summing to 66 s.", "Together these used 3.8 vCPU-hours."]}}